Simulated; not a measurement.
{"formula": "KLaSiS4", "space_group": "P2_1", "property": "lattice thermal conductivity", "of": {"temperature_K": 600}, "method": {"name": "the phonons' Boltzmann equation with three-phonon, four-phonon and isotope scattering, and wave-like tunnelling between branches, on forces from r²SCAN+rVV10", "program": "The DFT code, phono3py 4.13 and FourPhonon 1.3, with our own scripts for the force constants", "known_error": "In our tests near 300 K, some in PBEsol, crystals that were too anharmonic for this method or had imaginary modes came out at 0.3 to 4 times the measured value."}, "notes": ["The crystal is taken as perfectly ordered, and any mixing of its elements on one kind of site, as in a solid solution, would usually lower the conductivity, and greatly if their masses differ widely.", "An element's sites are numbered in the order in which the structure lists them.", "Wavevectors q are in the reciprocal axes of the conventional cell.", "The remaining notes are on the crystal's structure and ground state.", "The gap in r²SCAN+rVV10 is typically 20 to 30% too narrow, by our tests."], "caution": "Some of these results are doubtful; see the notes after them.", "structure": {"cell": {"a": 6.567, "b": 6.609, "c": 8.597, "beta": 107.56}, "sites": [["K", "2a", 0.2222, 0, 0.4324], ["La", "2a", 0.2679, 0.0113, 0.9477], ["Si", "2a", 0.2886, 0.4918, 0.1903], ["S", "2a", 0.0935, 0.4913, 0.3436], ["S", "2a", 0.108, 0.4686, 0.9383], ["S", "2a", 0.4869, 0.7519, 0.2264], ["S", "2a", 0.4892, 0.7495, 0.7643]], "relaxed_in": "r²SCAN+rVV10", "starting_structure": "a calculated one from the Materials Project"}, "values": {"conductivity_W_per_m_K": null}, "ground_state": {"method": "r²SCAN+rVV10", "program": "dft", "energy_above_hull_meV_per_atom": 0, "magnetic_order": "none"}, "notes_on_the_results": {"notes": ["The conductivity isn't settled, since at 600 K the calculated widths of its phonons are on average 9.2% of their frequencies, and we trust this perturbation theory only up to 8%. Without four-phonon scattering, whose calculated rates are unsure once they are so high, the mean width would be 6.0%. The fitted force constants give no imaginary phonon.", "The solution itself came to 0.48 W/(m K), as a mean over directions. That and the figures below may be far off, and count as no values. In our tests, crystals that were too anharmonic mostly came out at 0.4 to 0.9 times their measured conductivities, but CuI at 4 times. The force constants were fitted to the forces in 142 randomly displaced supercells, with Born charges found by perturbation theory with r²SCAN.", "By direction, the solution came to 0.49 W/(m K) along a, 0.59 along b and 0.38 along c, and its principal values are 0.34, 0.50 and 0.59. The lowest lies 10° from the normal to a and b.", "The heat capacity is 1.58 MJ/(m³ K). In displacements as large as classical thermal motion's, the cubic forces are 25% of the harmonic ones. The strongest bonds set that figure, which says little of a loosely held atom. Over all the modes, most of which carry little heat, the phonons' widths are on average 9.2% of their frequencies, and would be 6.0% without four-phonon scattering. Four-phonon collisions make 24% of the scattering of those that carry the heat.", "Half of the heat is carried by phonons below 34 cm⁻¹, and nine tenths below 271, in a spectrum that reaches 593 and whose widest gap runs from 406 to 511. Half is carried by free paths of over 3.7 nm, in modes that hold 0.88% of the heat capacity. Half is carried by phonons that are faster than 1.9 km/s, and half by those that live longer than 1.8 ps. These medians follow whichever modes still carry the heat, so more scattering can raise them.", "By frequency, in steps of 100 cm⁻¹ from zero, the shares of the heat are 77, 10, 6, 0, 0 and 7%. By branch, counted from the lowest at each wavevector, the first 6 carry 24, 26, 21, 2, 1 and 1%, and the other 36 together 26%.", "These are the 8 modes with the largest shares of the heat on this mesh of 567 wavevectors, each with its number of equivalent wavevectors, its frequency, speed and lifetime, and their joint share: branch 3 at q = (1/9, 0, 0), ×2, 23 cm⁻¹, 4.2 km/s, 6.6 ps, 3.1%; branch 3 at q = (0, 0, 1/7), ×2, 21 cm⁻¹, 3.4 km/s, 9.9 ps, 3.0%; branch 3 at q = (0, 1/9, 0), ×2, 24 cm⁻¹, 3.9 km/s, 5.4 ps, 2.2%; branch 2 at q = (0, 0, 1/7), ×2, 14 cm⁻¹, 2.6 km/s, 12 ps, 2.2%; branch 2 at q = (1/9, 0, 0), ×2, 14 cm⁻¹, 2.8 km/s, 10 ps, 2.1%; branch 2 at q = (0, 1/9, 1/7), ×4, 19 cm⁻¹, 2.2 km/s, 9.1 ps, 2.0%; branch 1 at q = (1/9, 1/9, 0), ×4, 16 cm⁻¹, 2.2 km/s, 9.2 ps, 2.0%; branch 2 at q = (1/9, 1/9, 0), ×4, 20 cm⁻¹, 2.5 km/s, 6.3 ps, 1.9%. The modes nearest Γ also stand for the longer waves that the mesh misses, so their shares, and those of the lowest frequencies, depend on the mesh. The four-phonon rates are sampled at random, so the lifetime and share of a mode that is scattered mostly that way can be far off.", "It would be 23% higher without four-phonon scattering, 1% higher with one isotope of each element, and 1% lower by relaxation times, which treat every collision as resisting the flow. Tunnelling between modes gives 41% of it, or 0.19 W/(m K), which is left out of the shares of the heat above. Our own correction for the longest sound waves, which phono3py's mesh samples poorly, gives 8% of the conductivity. In grains of 100 nm, whose walls scatter every phonon, it is 0.45 W/(m K), or 94% as much. That includes 0.19 W/(m K) of tunnelling, which was calculated again with the walls' scattering added to the modes' widths. Of the heat in those grains, tunnelling aside, half is carried below 38 cm⁻¹ and nine tenths below 284, and the lowest three branches carry 68%. With tunnelling, the conductivity within such a grain is 0.47 W/(m K) along a, 0.57 along b and 0.34 along c. Tunnelling isn't calculated again for the mean values without four-phonon scattering and with one isotope of each element, but is held at 0.19 W/(m K).", "By the fitted force constants, the lowest optical mode at Γ is 58 cm⁻¹, moving the atoms mostly along b, with 63% of its kinetic energy on S (40% on S2 and 10% on S3) and 32% on La; and the lowest mode of the waves that double the cell, at q = (0, 0, 1/2), is 27 cm⁻¹, moving the atoms mostly along b, with 53% of its kinetic energy on La and 36% on S. Under 40 cm⁻¹ the fit can be off by tens of cm⁻¹, and can hide a weak instability. A mode can be low because its atoms are heavy, so these shares needn't show which atom is held most loosely.", "At 600 K its phonons are strongly damped. Heat then also shifts their frequencies, which is left out, and can change the value by a third or more.", "A separate calculation of its harmonic spectrum, by frozen waves, found no imaginary mode at its own wavevectors."]}, "run_times": {"this_property": ["Drawing of randomly displaced supercells: 2 s on 4 vCPUs (AMD EPYC).", "r²SCAN+rVV10 single point, 146 runs: from 7 s (42 atoms, 6 k-points) to 28 s (70 atoms, 12 k-points) on 16 vCPUs (AMD EPYC), summing to 33 min.", "r²SCAN DFPT permittivity and Born charges with their ground state (14 atoms, 24 k-points, further k-points of its own for the field's response): 30 s on 16 vCPUs (AMD EPYC).", "phono3py and FourPhonon, phonon Boltzmann transport with three-phonon scattering and randomly sampled four-phonon processes, after a fit of force constants to given forces (14 atoms, 567 three-phonon q-points): 7.8 min on 16 vCPUs (AMD EPYC).", "Together these used 11 vCPU-hours."]}}